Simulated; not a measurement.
{"formula": "TlZn2F5", "space_group": "Cmcm", "property": "effective masses", "method": {"name": "r²SCAN without spin–orbit coupling or phonons, as the bare bands' conductivity masses, averaged over each edge's carriers at 300 K", "program": "The DFT code and BoltzTraP2 26.3.1", "known_error": "We have no test on bands as narrow as its holes', whose masses depend strongly on the functional, and whose real carriers often hop as small polarons, while in our tests the electrons' masses of 12 semiconductors were 8% off HSE06's."}, "notes": ["A carrier's mass is the harmonic mean over directions.", "The distance to the next band is the least at one k-point, among the states within 0.1 eV of the edge.", "Spin–orbit coupling on its heavy atoms can change the masses markedly.", "Coordinates of k are in the reciprocal axes of the conventional cell.", "The remaining notes are on the crystal's structure and ground state.", "Without spin–orbit coupling, the gap in r²SCAN of a halide of Tl or Pb is typically about 10% too narrow."], "values": {"electron_mass_mₑ": 0.82, "electron_masses_by_direction_mₑ": {"along b": 0.79, "along c": 0.82, "along a": 0.85}, "electron_density_of_states_mass_mₑ": 1.3, "effective_density_of_conduction_states_at_300_K_per_cm3": 3.5e+19, "conduction_bottom_at": "zone-boundary point k = (0, 1, 0)", "distance_to_the_next_conduction_band_eV": 0.59, "hole_mass_mₑ": 3.0, "hole_masses_by_direction_mₑ": {"along a": 1.5, "along c": 4.1, "along b": 14}, "hole_density_of_states_mass_mₑ": 6.3, "effective_density_of_valence_states_at_300_K_per_cm3": 4e+20, "valence_top_at": "near k = (0.55, 0, 0)", "distance_to_the_next_valence_band_eV": 0.0}, "structure": {"cell": {"a": 4.244, "b": 10.046, "c": 10.553}, "sites": [["Tl", "4c", 0, 0.0457, 0.25], ["Zn", "8f", 0, 0.3539, 0.0608], ["F", "4c", 0, 0.3122, 0.25], ["F", "8f", 0, 0.1768, 0.533], ["F", "8f", 0, 0.4508, 0.6057]], "relaxed_in": "r²SCAN", "starting_structure": "a calculated one from the Alexandria database"}, "ground_state": {"method": "r²SCAN", "program": "dft", "energy_above_hull_meV_per_atom": 70, "magnetic_order": "none"}, "run_times": {"this_property": ["r²SCAN single point with band energies, 5 runs (16 atoms, 48 k-points): from 10 s (bands at 56 k-points) to 21 s (bands at 247 k-points) on 16 vCPUs (Intel Xeon), summing to 85 s.", "r²SCAN single point with band energies, 2 runs (16 atoms, 48 k-points): 12 s (bands at 1 k-point) and 13 s (bands at 4 k-points) on 4 vCPUs (Intel Xeon).", "BoltzTraP2, band interpolation and Boltzmann transport (16 atoms, 4 bands, 544 irreducible k-points): 23 s on 4 vCPUs (AMD EPYC).", "Together these used 26 vCPU-minutes."]}}